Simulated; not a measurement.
{"formula": "Zr2Al3", "space_group": "Fdd2", "property": "optical response and colour of a metal", "method": {"name": "r²SCAN", "program": "dft", "known_error": "In our tests on 21 metals, its reflectance near 633 nm missed the measured one by 4 percentage points in the median, but by 19 to 28 in copper, TiN and AuAl₂, and in an earlier test by 38 in VN."}, "notes": ["The spectrum is that of independent particles, without local fields or spin–orbit coupling. The free electrons' damping isn't calculated, but taken as 0.1 eV. The transitions between bands are smeared by 0.1 eV, and their lifetimes, which would smooth peaks and dips, are left out.", "A reflectance is a flat surface's at normal incidence, and the colour is that of its mirror reflection in daylight. They and ε are means over polarisations. The film is free-standing and has that mean ε, and the sunlight is AM1.5G. The sphere is far smaller than the wavelength, and a value for a range is a mean over photon energy.", "The lowest plasmon is taken as the first energy at which ε₁ rises through zero with an ε₂ under 2, or under 5 if that zero is sharp. The strongest peak of energy loss can lie far higher. Over 8 eV ε₁ often grazes zero, so the plasmon can be many eV wide, and another zero could have counted. Its energy hasn't been tested against measurement."], "values": {"unscreened_plasma_energy_of_free_electrons_eV": 3.17, "least_unscreened_plasma_energy_over_polarisations_eV": 2.5, "polarisation_of_plasmon_and_onset": "along c", "lowest_plasmon_eV": 16.34, "interband_onset_eV": null, "reflectance_percent": {"450 nm": 49, "550 nm": 50, "633 nm": 52, "650 nm": 52}, "permittivity_at_633_nm": {"ε1": 3.1, "ε2": 21}, "interband_ε2": {"0.5 eV": 44, "0.75 eV": 25, "1 eV": 27, "1.25 eV": 26, "1.5 eV": 25, "2 eV": 20, "3 eV": 15, "5 eV": 12}, "colour_CIELAB": {"L*": 76, "a*": 2, "b*": 1, "C*": 2}, "sunlight_absorbed_by_an_opaque_piece_percent": 47, "daylight_through_a_10_nm_film_percent": 24, "width_of_hyperbolic_range_eV": 0.0, "absorption_of_a_small_sphere_in_water_um2_per_um3": {"400 to 700 nm": 14, "700 to 1350 nm": 5.0}, "mean_interband_ε2_from_800_to_2500_nm": 27}, "structure": {"cell": {"a": 9.589, "b": 13.944, "c": 5.569}, "sites": [["Zr", "16b", 0.0688, 0.1973, 0], ["Al", "8a", 0, 0, 0.1405], ["Al", "16b", 0.069, 0.1156, 0.5077]], "relaxed_in": "r²SCAN", "starting_structure": "a calculated one from the Materials Project"}, "ground_state": {"method": "r²SCAN", "program": "dft", "energy_above_hull_meV_per_atom": 8, "magnetic_order": "none"}, "notes_on_the_results": {"notes": ["The free electrons' plasma energy is 3.17 eV (3.0 along a, 2.5 along b and 3.9 along c). The plasmon is given for light polarised along c, where the crystal conducts best. That polarisation's ε₁ first rises through zero at 0.95 eV, but with an ε₂ of 26 that is too damped to count as a plasmon. The lowest zero that is sharp, or has little loss, is the plasmon at 16.34 eV.", "For light polarised along c, the ε₂ of the transitions between bands is already over 1 at 0.3 eV, the lowest energy that is looked at, so no onset is given. A clear window, in which it stays under 1 just above the plasmon, is looked for only where the plasmon lies under 5 eV.", "At 633 nm, depending on the polarisation, it reflects 50% along a, 54% along b and 52% along c, a contrast of 3 points by the unrounded values.", "The absorption of a small sphere of it in water has no strong, clear peak between 0.5 and 5 eV, but rises to 41 μm² per μm³ by 5 eV. The sphere's plasmon needs ε₁ near −3.5 and a small ε₂.", "From 3.68 eV to 4.22 eV, ε₁ is negative for one polarisation and positive for another, and that is the widest of several such stretches. But to count as hyperbolic it has to be larger in size than ε₂ in both, and no such range is 0.05 eV wide. Within that stretch it comes nearest at 3.80 eV, where ε is 0.43 + 12i along a, 1.1 + 12i along b and −1.7 + 14i along c."]}, "run_times": {"this_property": ["r²SCAN single point with independent-particle optics (10 atoms, 375 k-points, 75 empty bands): 8.6 min on 4 vCPUs (AMD EPYC)."]}}